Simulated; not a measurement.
{"formula": "C15H12FN3O", "space_group": "P2_1", "property": "electric field gradients and quadrupole couplings", "method": {"name": "r²SCAN+rVV10", "program": "dft", "known_error": "In our tests on 74 crystals, 83 quadrupole couplings of various elements lay typically 10% from the measured ones, and within 25% four times in five, though small ones can be far off."}, "notes": ["The gradients are for atoms at rest. Vzz is the tensor's principal value of largest size. A coupling is the size of eQVzz/h, for the isotope's tabulated quadrupole moment Q (Stone, IAEA, INDC(NDS)-0833, 2021). A site's number counts its element's sites in the structure's order.", "Our tests had no ²H, and no ¹⁴N in a molecule. Where water or a CH₃, NH₃ or NH₄ group turns, a measured coupling is an average, and can be far smaller.", "The remaining notes are on the crystal's structure and ground state.", "In a crystal of molecules, the gap in r²SCAN+rVV10 was typically 35 to 45% narrower than by G₀W₀ in our tests."], "caution": "Some of these results are doubtful; see the notes after them.", "structure": {"cell": {"a": 5.665, "b": 5.582, "c": 18.936, "beta": 90.02}, "sites": [["C", "2a", 0.0228, 0.0186, 0.3538], ["C", "2a", 0.0485, 0.7769, 0.9112], ["C", "2a", 0.0695, 0.9065, 0.5967], ["C", "2a", 0.0759, 0.9461, 0.8589], ["C", "2a", 0.0997, 0.6219, 0.1464], ["C", "2a", 0.1205, 0.7229, 0.6447], ["C", "2a", 0.1224, 0.3901, 0.4482], ["C", "2a", 0.1466, 0.283, 0.0418], ["C", "2a", 0.2174, 1, 0.3981], ["C", "2a", 0.2633, 0.1876, 0.4439], ["C", "2a", 0.2959, 0.6275, 0.0998], ["C", "2a", 0.322, 0.7557, 0.6939], ["C", "2a", 0.3203, 0.4555, 0.0461], ["C", "2a", 0.3855, 0.5507, 0.7423], ["C", "2a", 0.4088, 0.1166, 0.2101], ["H", "2a", 0.0119, 0.3754, 0.6834], ["H", "2a", 0.1783, 0.6354, 0.9172], ["H", "2a", 0.1836, 0.0622, 0.5955], ["H", "2a", 0.1569, 0.1478, 0.0008], ["H", "2a", 0.1647, 0.5294, 0.4859], ["H", "2a", 0.2255, 0.9486, 0.8234], ["H", "2a", 0.2304, 0.4994, 0.7734], ["H", "2a", 0.2619, 0.188, 0.2404], ["H", "2a", 0.3312, 0.844, 0.3974], ["H", "2a", 0.4284, 0.3921, 0.7106], ["H", "2a", 0.4666, 0.4585, 0.0093], ["H", "2a", 0.459, 0.2487, 0.1706], ["O", "2a", 0.4313, 0.9448, 0.696], ["N", "2a", 0.1216, 0.8048, 0.1925], ["N", "2a", 0.3203, 0.9086, 0.1726], ["N", "2a", 0.4347, 0.8151, 0.1184], ["F", "2a", 0.4517, 0.1723, 0.4869]], "relaxed_in": "r²SCAN+rVV10", "starting_structure": "a measured one from the Crystallography Open Database"}, "values": {"sites": {"C1": {"Vzz_1e21_V_per_m2": 3.55, "asymmetry": 0.12}, "C2": {"Vzz_1e21_V_per_m2": 2.93, "asymmetry": 0.14}, "C3": {"Vzz_1e21_V_per_m2": 3.56, "asymmetry": 0.06}, "C4": {"Vzz_1e21_V_per_m2": 2.51, "asymmetry": 0.34}, "C5": {"Vzz_1e21_V_per_m2": -2.15, "asymmetry": 0.68}, "C6": {"Vzz_1e21_V_per_m2": 2.09, "asymmetry": 0.37}, "C7": {"Vzz_1e21_V_per_m2": 2.39, "asymmetry": 0.25}, "C8": {"Vzz_1e21_V_per_m2": 2.91, "asymmetry": 0.14}, "C9": {"Vzz_1e21_V_per_m2": 2.25, "asymmetry": 0.23}, "C10": {"Vzz_1e21_V_per_m2": -4.68, "asymmetry": 0.64}, "C11": {"Vzz_1e21_V_per_m2": -2.15, "asymmetry": 0.62}, "C12": {"Vzz_1e21_V_per_m2": 4.93, "asymmetry": 0.13}, "C13": {"Vzz_1e21_V_per_m2": 2.59, "asymmetry": 0.34}, "C14": {"Vzz_1e21_V_per_m2": 0.95, "asymmetry": 0.5}, "C15": {"Vzz_1e21_V_per_m2": 3.69, "asymmetry": 0.35}, "H1": {"Vzz_1e21_V_per_m2": 2.78, "asymmetry": 0.07, "isotope": "2H", "quadrupole_coupling_size_MHz": 0.192, "highest_NQR_line_MHz": 0.148}, "H2": {"Vzz_1e21_V_per_m2": 2.81, "asymmetry": 0.07, "isotope": "2H", "quadrupole_coupling_size_MHz": 0.194, "highest_NQR_line_MHz": 0.149}, "H3": {"Vzz_1e21_V_per_m2": 2.86, "asymmetry": 0.03, "isotope": "2H", "quadrupole_coupling_size_MHz": 0.197, "highest_NQR_line_MHz": 0.15}, "H4": {"Vzz_1e21_V_per_m2": 2.85, "asymmetry": 0.06, "isotope": "2H", "quadrupole_coupling_size_MHz": 0.197, "highest_NQR_line_MHz": 0.151}, "H5": {"Vzz_1e21_V_per_m2": 2.87, "asymmetry": 0.06, "isotope": "2H", "quadrupole_coupling_size_MHz": 0.198, "highest_NQR_line_MHz": 0.152}, "H6": {"Vzz_1e21_V_per_m2": 2.91, "asymmetry": 0.06, "isotope": "2H", "quadrupole_coupling_size_MHz": 0.201, "highest_NQR_line_MHz": 0.154}, "H7": {"Vzz_1e21_V_per_m2": 2.55, "asymmetry": 0.05, "isotope": "2H", "quadrupole_coupling_size_MHz": 0.176, "highest_NQR_line_MHz": 0.134}, "H8": {"Vzz_1e21_V_per_m2": 2.74, "asymmetry": 0.05, "isotope": "2H", "quadrupole_coupling_size_MHz": 0.19, "highest_NQR_line_MHz": 0.145}, "H9": {"Vzz_1e21_V_per_m2": 2.85, "asymmetry": 0.06, "isotope": "2H", "quadrupole_coupling_size_MHz": 0.197, "highest_NQR_line_MHz": 0.151}, "H10": {"Vzz_1e21_V_per_m2": 2.64, "asymmetry": 0.06, "isotope": "2H", "quadrupole_coupling_size_MHz": 0.182, "highest_NQR_line_MHz": 0.14}, "H11": {"Vzz_1e21_V_per_m2": 2.86, "asymmetry": 0.06, "isotope": "2H", "quadrupole_coupling_size_MHz": 0.197, "highest_NQR_line_MHz": 0.151}, "H12": {"Vzz_1e21_V_per_m2": 2.72, "asymmetry": 0.06, "isotope": "2H", "quadrupole_coupling_size_MHz": 0.188, "highest_NQR_line_MHz": 0.144}, "O": {"Vzz_1e21_V_per_m2": -17.9, "asymmetry": 0.26, "isotope": "17O", "quadrupole_coupling_size_MHz": 11.1, "highest_NQR_line_MHz": 3.28}, "N1": {"Vzz_1e21_V_per_m2": -8.29, "asymmetry": 0.75, "Vzz_axis": "at 69° to its shortest bond (to N)", "isotope": "14N", "quadrupole_coupling_size_MHz": 4.1, "highest_NQR_line_MHz": 3.85}, "N2": {"Vzz_1e21_V_per_m2": -5.1, "asymmetry": 0.83, "Vzz_axis": "at 90° to its shortest bond (to N)", "isotope": "14N", "quadrupole_coupling_size_MHz": 2.52, "highest_NQR_line_MHz": 2.41}, "N3": {"Vzz_1e21_V_per_m2": -8.32, "asymmetry": 0.77, "Vzz_axis": "at 68° to its shortest bond (to N)", "isotope": "14N", "quadrupole_coupling_size_MHz": 4.11, "highest_NQR_line_MHz": 3.87}, "F": {"Vzz_1e21_V_per_m2": 27.2, "asymmetry": 0.23}}}, "ground_state": {"method": "r²SCAN+rVV10", "program": "dft", "energy_above_hull_meV_per_atom": 280, "magnetic_order": "none"}, "notes_on_the_results": {"notes": ["By Löwdin's projections, N1's p orbital along the axis of Vzz holds 1.53 electrons, and the two across it 1.13 each on average; N2's p orbital along the axis of Vzz holds 1.38 electrons, and the two across it 1.10 each on average; N3's p orbital along the axis of Vzz holds 1.53 electrons, and the two across it 1.12 each on average. These counts move charge from anions to cations, so they compare only between sites with like neighbours, and to about 0.03 electron. In our tests such counts followed large changes of a gradient, but not always those of about 10%.", "Where the asymmetry is near 1, Vzz's sign and axis say little.", "The remaining notes are on the crystal's structure and ground state.", "Its volume ends 6% smaller than in the measured structure from which it began. The calculation leaves out thermal and zero-point expansion."]}, "run_times": {"this_property": ["r²SCAN+rVV10 single point with electric field gradients (64 atoms, 64 k-points): 37 s on 16 vCPUs (Intel Xeon).", "r²SCAN+rVV10 single point (64 atoms, 64 k-points): 69 s on 16 vCPUs (Intel Xeon).", "Together these used 28 vCPU-minutes."]}}